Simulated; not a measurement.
{"formula": "NaSnSb", "space_group": "P6_3mc", "property": "electric field gradients and quadrupole couplings", "method": {"name": "r²SCAN+rVV10", "program": "dft", "known_error": "These runs use's own PAW data, which differ from the ground state's."}, "notes": ["The gradients are for atoms at rest. Vzz is the tensor's principal value of largest size. A coupling is the size of eQVzz/h, for the isotope's tabulated quadrupole moment Q (Stone, IAEA, INDC(NDS)-0833, 2021).", "Spin–orbit coupling is left out, which can move the gradients at and beside Sn and Sb. In our tests it moved some heavy elements' by next to nothing, and Bi's in Bi₂Se₃ by over half."], "caution": "Some of these results are doubtful; see the notes after them.", "structure": {"cell": {"a": 4.296, "c": 11.704}, "sites": [["Na", "2b", "1/3", "2/3", 0], ["Sn", "2a", 0, 0, 0.1919], ["Sb", "2b", "1/3", "2/3", 0.3178]], "relaxed_in": "r²SCAN+rVV10", "starting_structure": "a calculated one from the Materials Project"}, "values": {"sites": {"Na": {"Vzz_1e21_V_per_m2": -0.01}, "Sn": {"Vzz_1e21_V_per_m2": -13.3, "asymmetry": 0.0}, "Sb": {"Vzz_1e21_V_per_m2": -8.65, "asymmetry": 0.0, "Vzz_axis": "along c", "isotope": "121Sb", "quadrupole_coupling_size_MHz": 114, "highest_NQR_line_MHz": 34.1}}}, "ground_state": {"method": "r²SCAN+rVV10", "program": "dft", "energy_above_hull_meV_per_atom": 0, "magnetic_order": "none"}, "notes_on_the_results": {"notes": ["By Löwdin's projections in the DFT code, Sb's p orbital along the axis of Vzz holds 1.35 electrons, and the two across it 1.15 each on average. These counts move charge from anions to cations, so they compare only between sites with like neighbours, and to about 0.03 electron. In our tests an imbalance of under 0.2 electron followed the gradient poorly.", "At Na and Sn, a coarser mesh of k-points may change the gradient by up to a quarter, or by 0.04 × 10²¹ V/m² where it is small.", "At Na the asymmetry comes out as 0.00, and 23Na's coupling and highest NQR line as 0.023 and 0.011 MHz. Only Vzz is given as a value, and it shows only that the gradient is near zero, since in a metal so small a one may be mostly the k-mesh's noise.", "The remaining notes are on the crystal's structure and ground state.", "The ground state's bands, in r²SCAN+rVV10, touch or overlap only slightly, and that functional can close a real gap."]}, "run_times": {"this_property": ["r²SCAN+rVV10 single point with electric field gradients (6 atoms, 2,527 k-points): 83 s on 4 vCPUs (Intel Xeon).", "r²SCAN+rVV10 single point with electric field gradients on a coarser k-mesh as a check (6 atoms, 1,350 k-points): 45 s on 4 vCPUs (Intel Xeon).", "r²SCAN+rVV10 single point (6 atoms, 720 k-points): 32 s on 4 vCPUs (Intel Xeon).", "Together these used 11 vCPU-minutes."]}}